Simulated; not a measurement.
{"formula": "Y6PtI10", "space_group": "P-1", "property": "band gap", "method": {"name": "HSE06, without phonons or spin–orbit coupling, but for the values that name the coupling", "program": "dft", "known_error": "In our tests on nine compounds of Pd, Pt or Ir without moments, none an oxide, fluoride or chloride, HSE06 missed the measured gap by 0.3 eV on average, either way."}, "notes": ["The change that spin–orbit coupling makes to the gap is from HSE06 made self-consistent with it.", "Coordinates of k are in the reciprocal axes of the conventional cell."], "structure": {"cell": {"a": 7.602, "b": 9.576, "c": 9.594, "alpha": 107.6, "beta": 97.14, "gamma": 105.14}, "sites": [["Y", "2i", 0.0272, 0.7082, 0.9114], ["Y", "2i", 0.1152, 0.039, 0.7539], ["Y", "2i", 0.3566, 0.1293, 0.169], ["Pt", "1a", 0, 0, 0], ["I", "2i", 0.0881, 0.3733, 0.8149], ["I", "2i", 0.2117, 0.732, 0.6416], ["I", "2i", 0.2698, 0.0903, 0.4679], ["I", "2i", 0.3657, 0.4629, 0.2773], ["I", "2i", 0.4512, 0.8119, 0.0941]], "relaxed_in": "r²SCAN+rVV10", "starting_structure": "a calculated one from the Materials Project"}, "values": {"band_gap_eV": 1.09, "gap_type": "indirect", "valence_top_at": "zone-boundary point k = (0.5, 0, −0.5)", "conduction_bottom_at": "zone-boundary point k = (0, 0, 0.5)", "least_direct_gap_eV": 1.22, "least_direct_gap_at": "zone-boundary point k = (0.5, −0.5, 0)", "band_gap_with_spin_orbit_eV": 1.05, "least_direct_gap_with_spin_orbit_eV": 1.13}, "ground_state": {"method": "r²SCAN+rVV10", "program": "dft", "energy_above_hull_meV_per_atom": 0, "band_gap_eV": 0.76, "band_gap_with_spin_orbit_eV": 0.73, "magnetic_order": "none"}, "run_times": {"this_property": ["HSE06 single point with band energies (17 atoms, 18 k-points, bands at 9 k-points): 51 s on 32 vCPUs (AMD EPYC).", "HSE06 single point with band energies (17 atoms, 8 k-points, bands at 2 k-points): 39 s on 16 vCPUs (AMD EPYC).", "HSE06 single point (17 atoms, 18 k-points): 2.2 min on 32 vCPUs (AMD EPYC).", "HSE06+SOC single point with band energies (17 atoms, 8 k-points, bands at 2 k-points): 2.6 min on 32 vCPUs (AMD EPYC).", "Together these used 3.2 vCPU-hours."]}}